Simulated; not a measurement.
{"formula": "C13H14N2O2", "space_group": "P-1", "property": "orbital make-up of the electronic states", "method": {"name": "r²SCAN+rVV10, with Löwdin's projections of the states", "program": "our DFT code", "known_error": "In our tests on 61 crystals, our DFT code and VASP agreed within 0.05 eV on a centre and 1 point on a share nine times in ten, but another choice of orbitals often changes a share by 10 to 60% of itself, and typically moves a centre by 0.1 eV, or by 0.3 for an early metal's d and 0.7 for a metal's p."}, "notes": ["Our DFT code projects the states on free atoms' orbitals, made orthogonal by Löwdin's method, and our own script averages over energy, so counts and shares are approximate.", "A shell's centre is the mean energy of the middle 80% of its filled states, over all its element's atoms, and its marks are the means around their 10% and 90% points. Its count includes its share of the bonds, so a formally empty shell has one too.", "Energies are from the valence-band top, and states are counted down to −12 eV. A shell may have gaps between its marks, so its centre is a mean and needn't be a level. Weight in a distant band can pull a mark far out, and the centre too.", "The shares of the highest filled and the lowest empty state are means over any states that are degenerate with them. Those within 0.3 eV can differ, since a flatter band nearby can outweigh that state.", "The rest of the states lies in shells that aren't named, such as most elements' outer s, or in no orbital, as between the atoms."], "caution": "Some of these results are doubtful; see the notes after them.", "values": {"filled_shells": {"C 2p": {"electrons_per_atom": 2.7, "centre_eV": -5.36, "lower_mark_eV": -9.5, "upper_mark_eV": -1.7}, "H 1s": {"electrons_per_atom": 0.7, "centre_eV": -5.91, "lower_mark_eV": -10.2, "upper_mark_eV": -3.4}, "O 2p": {"electrons_per_atom": 4.6, "centre_eV": -4.15, "lower_mark_eV": -7.5, "upper_mark_eV": -1.5}, "N 2p": {"electrons_per_atom": 3.3, "centre_eV": -6.16, "lower_mark_eV": -10.9, "upper_mark_eV": -1.1}}, "shares_within_0.3_eV_of_the_valence_band_top_percent": {"C 2p": 68, "N 2p": 26, "O 2p": 4, "the rest": 1}, "shares_within_0.3_eV_of_the_conduction_band_bottom_percent": {"C 2p": 65, "O 2p": 26, "N 2p": 7, "the rest": 3}, "shares_of_the_highest_filled_state_percent": {"C 2p": 67, "N 2p": 28, "O 2p": 3, "the rest": 1}, "shares_of_the_lowest_empty_state_percent": {"C 2p": 67, "O 2p": 25, "N 2p": 6, "the rest": 2}}, "structure": {"cell": {"a": 5.028, "b": 8.97, "c": 12.753, "alpha": 76.73, "beta": 82.82, "gamma": 79.6}, "sites": [["C", "2i", 0.0355, 0.3417, 0.2576], ["C", "2i", 0.072, 0.442, 0.1586], ["C", "2i", 0.1305, 0.435, 0.8767], ["C", "2i", 0.1684, 0.2587, 0.6115], ["C", "2i", 0.207, 0.6361, 0.6767], ["C", "2i", 0.2607, 0.9957, 0.7397], ["C", "2i", 0.2567, 0.8707, 0.9364], ["C", "2i", 0.3092, 0.3402, 0.5151], ["C", "2i", 0.3461, 1.0028, 0.8486], ["C", "2i", 0.3704, 0.4137, 0.8111], ["C", "2i", 0.4101, 0.5126, 0.7115], ["C", "2i", 0.4314, 0.8966, 0.4166], ["C", "2i", 0.4492, 0.7506, 0.5041], ["H", "2i", 0.0404, 0.0046, 0.743], ["H", "2i", 0.0358, 0.8786, 0.9438], ["H", "2i", 0.0845, 0.8357, 0.5659], ["H", "2i", 0.0998, 0.3573, 0.9543], ["H", "2i", 0.1922, 0.2456, 0.2856], ["H", "2i", 0.2615, 0.4252, 0.1089], ["H", "2i", 0.2229, 0.4531, 0.4722], ["H", "2i", 0.2557, 0.1147, 0.8679], ["H", "2i", 0.3173, 0.8733, 1.0151], ["H", "2i", 0.3514, 0.885, 0.7189], ["H", "2i", 0.3426, 0.7576, 0.918], ["H", "2i", 0.4, 0.5085, 0.3358], ["H", "2i", 0.4331, 0.003, 0.1575], ["H", "2i", 0.467, 0.6803, 0.1637], ["O", "2i", 0.0569, 0.7062, 0.3451], ["O", "2i", 0.2492, 0.0077, 0.4108], ["N", "2i", 0.2373, 0.7436, 0.5792], ["N", "2i", 0.3394, 0.1172, 0.6513]], "relaxed_in": "r²SCAN+rVV10", "starting_structure": "a measured one from the Crystallography Open Database"}, "ground_state": {"method": "r²SCAN+rVV10", "program": "our DFT code", "energy_above_hull_meV_per_atom": 161, "magnetic_order": "none"}, "notes_on_the_results": {"notes": ["What a shell has below the lowest energy that is counted, as in the 2s bands of N, O and F, is left out, so its count can be short. That limit may run through a band here, so the marks and centres of H 1s and N 2p may depend on it.", "The remaining notes are on the crystal's structure and ground state.", "Its volume ends 8% smaller than in the measured structure from which it began. The calculation leaves out thermal and zero-point expansion.", "In our tests on crystals of molecules, so narrow a gap in r²SCAN+rVV10 was typically 25 to 40% narrower than HSE06's, which may itself be too narrow."]}, "run_times": {"this_property": ["Our DFT code, r²SCAN+rVV10 single point with density of states (62 atoms, 45 k-points, 385-point k-mesh for the density of states): 88 s on 16 vCPUs (AMD EPYC)."]}}